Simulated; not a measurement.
{"formula": "FePtCu2", "space_group": "Pmm2", "property": "band gap", "method": {"name": "HSE06, without phonons or spin–orbit coupling", "program": "dft", "known_error": "In our tests HSE06 closed several narrow gaps, of up to 0.3 eV, and an optical one of 0.75 eV. A zero can also be false where the real crystal has a lower symmetry."}, "notes": ["The remaining notes are on the crystal's structure and ground state.", "r²SCAN puts the magnetic metals Cr, Fe and Co too low in energy beside many of their compounds, so one that has been made can seem unstable, most of all where that element is among its competing phases.", "r²SCAN can give a metal moments that are too large, or that the real one lacks, and can choose the wrong order."], "caution": "The crystal's structure or ground state is in some doubt; see the notes after the results.", "structure": {"cell": {"a": 2.678, "b": 3.64, "c": 5.256}, "sites": [["Fe", "1a", 0, 0, 0], ["Pt", "1d", 0.5, 0.5, 0.2474], ["Cu", "1a", 0, 0, 0.5187], ["Cu", "1d", 0.5, 0.5, 0.745]], "relaxed_in": "r²SCAN", "starting_structure": "a calculated one from the Alexandria database"}, "values": {"band_gap_eV": 0.0}, "ground_state": {"method": "r²SCAN", "program": "dft", "energy_above_hull_meV_per_atom": 70, "band_gap_eV": 0.0, "band_gap_with_spin_orbit_eV": 0.0, "magnetic_order": "antiferromagnetic", "kind_of_order_is_decided_in_this_method": false}, "notes_on_the_results": {"notes": ["HSE06's result is from a start with a U on the d or f orbitals (but none in the result), which ends 1 meV per atom below the usual start, with no atom moved.", "The remaining notes are on the crystal's structure and ground state.", "The magnetic order is undecided, since the lowest states are too close to rank with confidence."]}, "run_times": {"this_property": ["HSE06 single point with band energies (8 atoms, 144 k-points, bands at 9 k-points, spin-polarised): 7.8 min on 16 vCPUs (Intel Xeon).", "HSE06 single point (8 atoms, 144 k-points, spin-polarised): 85 s on 16 vCPUs (Intel Xeon).", "HSE06 single point with band energies (8 atoms, 144 k-points, bands at 9 k-points, spin-polarised): 99 s on 16 vCPUs (Intel Xeon).", "Together these used 2.9 vCPU-hours."]}}